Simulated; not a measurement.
{"formula": "Zr5Ge2", "space_group": "C2/c", "property": "plasma frequency and Fermi velocity", "method": {"name": "r²SCAN", "program": "The DFT code and BoltzTraP2 26.3.1", "known_error": "In our tests on 28 metals, its plasma frequencies missed the measured ones by 13% in the median and were mostly too high, most of all in the magnets Fe and FeSn, at 1.7 and 2.6 times the measured."}, "notes": ["BoltzTraP2 interpolated the bands from 1507 irreducible k-points. The sums over the Fermi surface are at 300 K, without spin–orbit coupling. The plasma frequency is Drude's, unscreened. All electrons are taken to have one mean free path λ, which isn't calculated. Correlations that make electrons heavier are left out."], "values": {"plasma_frequency_eV": 1.86, "rms_fermi_velocity_1e5_m_per_s": 1.96, "resistivity_times_mean_free_path_1e-16_ohm_m2": 29.9, "lowest_plasma_frequency_eV": 1.74, "highest_plasma_frequency_eV": 1.99, "resistivity_times_mean_free_path_along_best_axis_1e-16_ohm_m2": 26.7, "resistivity_times_mean_free_path_along_worst_axis_1e-16_ohm_m2": 33.1}, "structure": {"cell": {"a": 14.441, "b": 5.586, "c": 7.359, "beta": 95.68}, "sites": [["Zr", "4e", 0, 0.1462, 0.25], ["Zr", "8f", 0.0914, 0.3615, 0.9277], ["Zr", "8f", 0.2286, 0.0821, 0.3181], ["Ge", "8f", 0.1038, 0.1731, 0.5779]], "relaxed_in": "r²SCAN", "starting_structure": "a calculated one from the Alexandria database"}, "ground_state": {"method": "r²SCAN", "program": "dft", "energy_above_hull_meV_per_atom": 107, "magnetic_order": "none"}, "notes_on_the_results": {"notes": ["The plasma frequency is 1.99 eV along b, 1.85 at 12° from a and 1.74 at 12° from the normal to the ab plane, with a root mean square of 1.86. On their own k-mesh, these sums have 0.73 states per eV and atom at the Fermi level.", "The resistivity times λ is 26.7 × 10⁻¹⁶ Ω m² along b, 30.5 at 8° from [10−1] and 33.1 at 28° from [101], with a harmonic mean of 29.9."]}, "run_times": {"this_property": ["r²SCAN single point with band energies, 8 runs (14 atoms, 162 k-points): from 16 s (bands at 82 k-points) to 46 s (bands at 753 k-points) on 16 vCPUs (AMD EPYC), summing to 4.2 min.", "BoltzTraP2, band interpolation and Boltzmann transport, 4 runs (14 atoms, 8 bands): from 3 s (82 irreducible k-points) to 11 s (1,507 irreducible k-points) on 4 vCPUs (AMD EPYC), summing to 20 s.", "Together these used 68 vCPU-minutes."]}}